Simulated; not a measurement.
{"formula": "Ta3NbFe8", "space_group": "R3m", "property": "plasma frequency and Fermi velocity", "method": {"name": "r²SCAN", "program": "The DFT code and BoltzTraP2 26.3.1", "known_error": "In our tests on 28 metals, its plasma frequencies missed the measured ones by 13% in the median and were mostly too high, most of all in the magnets Fe and FeSn, at 1.7 and 2.6 times the measured."}, "notes": ["BoltzTraP2 interpolated the bands from 2480 irreducible k-points. The sums over the Fermi surface are at 300 K, without spin–orbit coupling. The plasma frequency is Drude's, unscreened. All electrons are taken to have one mean free path λ, which isn't calculated. Correlations that make electrons heavier are left out.", "These are the figures of the magnetic order that is given, and can change much with that order.", "The remaining notes are on the crystal's structure and ground state.", "r²SCAN puts the magnetic metals Cr, Fe and Co too low in energy beside many of their compounds, so one that has been made can seem unstable, most of all where that element is among its competing phases.", "r²SCAN can give a metal moments that are too large, or that the real one lacks, and can choose the wrong order."], "values": {"plasma_frequency_eV": 3.75, "rms_fermi_velocity_1e5_m_per_s": 2.7, "resistivity_times_mean_free_path_1e-16_ohm_m2": 10.6, "lowest_plasma_frequency_eV": 3.63, "highest_plasma_frequency_eV": 3.8, "resistivity_times_mean_free_path_along_best_axis_1e-16_ohm_m2": 10.2, "resistivity_times_mean_free_path_along_worst_axis_1e-16_ohm_m2": 11.3, "spin_polarisation_of_current_percent": 4}, "structure": {"cell": {"a": 4.854, "c": 23.778}, "sites": [["Ta", "3a", 0, 0, 0], ["Ta", "3a", 0, 0, 0.1254], ["Ta", "3a", 0, 0, 0.501], ["Nb", "3a", 0, 0, 0.6255], ["Fe", "3a", 0, 0, 0.3129], ["Fe", "3a", 0, 0, 0.813], ["Fe", "9b", 0.1665, 0.8335, 0.3967], ["Fe", "9b", 0.1669, 0.8331, 0.896]], "relaxed_in": "r²SCAN", "starting_structure": "a guess, made by putting other elements into another crystal's structure, and relaxing or resizing it with learned potentials"}, "ground_state": {"method": "r²SCAN", "program": "dft", "energy_above_hull_meV_per_atom": 4, "magnetic_order": "ferromagnetic"}, "notes_on_the_results": {"notes": ["The plasma frequency is 3.80 eV in the ab plane and 3.63 along c, with a root mean square of 3.75.", "The resistivity times λ is 10.2 × 10⁻¹⁶ Ω m² in the ab plane and 11.3 along c, with a harmonic mean of 10.6.", "The mean plasma frequency is 2.70 eV for the majority spin and 2.60 eV for the minority spin, which add in squares. In these sums the two spins have 0.70 and 0.29 states per eV and atom, with root-mean-square velocities of 2.31 and 3.48 × 10⁵ m/s. With one relaxation time, the current's spin polarisation is 4%, in favour of the majority spin."]}, "run_times": {"this_property": ["r²SCAN single point with band energies, 18 runs (12 atoms, 784 k-points, spin-polarised): from 35 s (bands at 58 k-points) to 85 s (bands at 320 k-points) on 16 vCPUs (AMD EPYC), summing to 20 min.", "BoltzTraP2, band interpolation and Boltzmann transport, 5 runs (12 atoms, 20 bands): from 5 s (58 irreducible k-points) to 48 s (2,480 irreducible k-points) on 4 vCPUs (AMD EPYC), summing to 79 s.", "Together these used 5.4 vCPU-hours."]}}